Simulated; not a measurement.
{"formula": "HgInGaSe4", "space_group": "I-4", "property": "effective masses", "method": {"name": "r²SCAN+rVV10 without spin–orbit coupling or phonons, as the bare bands' conductivity masses, averaged over each edge's carriers at 300 K", "program": "The DFT code and BoltzTraP2 26.3.1", "known_error": "In our tests against HSE06 with spin–orbit coupling, r²SCAN's mean masses were 8% off for the electrons of 12 semiconductors and 13% off for the holes of nine, which were mostly too light."}, "notes": ["A carrier's mass is the harmonic mean over directions.", "The distance to the next band is the least at one k-point, among the states within 0.1 eV of the edge.", "Spin–orbit coupling on its heavy atoms can change the masses markedly.", "Spin–orbit coupling splits a degenerate valence top, and can make the holes' density-of-states mass lighter.", "The remaining notes are on the crystal's structure and ground state.", "The gap in r²SCAN+rVV10 is typically 20 to 30% too narrow, by our tests.", "With spin–orbit coupling a gap in r²SCAN+rVV10 is usually too narrow, so it needn't be nearer the real one than the gap without."], "values": {"electron_mass_mₑ": 0.13, "electron_masses_by_direction_mₑ": {"in the ab plane": 0.12, "along c": 0.16}, "electron_density_of_states_mass_mₑ": 0.13, "effective_density_of_conduction_states_at_300_K_per_cm3": 1.2e+18, "conduction_bottom_at": "Γ", "distance_to_the_next_conduction_band_eV": 1.41, "hole_mass_mₑ": 0.72, "hole_masses_by_direction_mₑ": {"in the ab plane": 0.71, "along c": 0.75}, "hole_density_of_states_mass_mₑ": 1.7, "effective_density_of_valence_states_at_300_K_per_cm3": 5.4e+19, "valence_top_at": "Γ", "distance_to_the_next_valence_band_eV": 0.0}, "structure": {"cell": {"a": 5.757, "c": 11.3}, "sites": [["Hg", "2a", 0, 0, 0], ["In", "2c", 0, 0.5, 0.25], ["Ga", "2b", 0, 0, 0.5], ["Se", "8g", 0.205, 0.2559, 0.6334]], "relaxed_in": "r²SCAN+rVV10", "starting_structure": "a calculated one from the Open Quantum Materials Database"}, "ground_state": {"method": "r²SCAN+rVV10", "program": "dft", "energy_above_hull_meV_per_atom": 0, "magnetic_order": "none"}, "notes_on_the_results": {"notes": ["Two bands meet at the valence top, to within 5 meV."]}, "run_times": {"this_property": ["r²SCAN+rVV10 single point with band energies (7 atoms, 4×4×4 k-mesh, bands at 39 k-points): 14 s on 4 vCPUs (Intel Xeon).", "r²SCAN+rVV10 single point with band energies, 5 runs (7 atoms, 4×4×4 k-mesh): from 11 s (bands at 259 k-points) to 20 s (bands at 235 k-points) on 16 vCPUs (Intel Xeon), summing to 81 s.", "BoltzTraP2, band interpolation and Boltzmann transport (7 atoms, 4 bands, 769 irreducible k-points): 26 s on 4 vCPUs (AMD EPYC).", "Together these used 24 vCPU-minutes."]}}